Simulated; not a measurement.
{"formula": "Cs2Fe(CO3)2", "space_group": "C2/m", "property": "effective masses", "method": {"name": "r²SCAN+U without spin–orbit coupling or phonons, as the bare bands' conductivity masses, averaged over each edge's carriers at 300 K", "program": "The DFT code and BoltzTraP2 26.3.1"}, "notes": ["A carrier's mass is the harmonic mean over directions.", "The distance to the next band is the least at one k-point, among the states within 0.1 eV of the edge.", "The moments are held in their order, which a real crystal may have lost at 300 K. Another order, even of nearly the same energy, can halve or double a heavy mass.", "Values are capped at 50 mₑ. A heavier mass is only rough, and the interpolation's noise can make it far too light.", "These masses can depend strongly on the U, and with the same U two codes differed by a quarter in one of our tests. Real carriers in such a crystal may hop as small polarons, which are left out.", "The remaining notes are on the crystal's structure and ground state.", "In our tests on oxides, the gap in r²SCAN with a U missed measured ones by 0.5 eV on average, and was about as often too wide as too narrow.", "r²SCAN+U can choose the wrong magnetic order, or give one to a crystal that really has none.", "With a U, an order of the d orbitals can distort a crystal far more than it really does."], "caution": "Some of these results are doubtful; see the notes after them.", "structure": {"cell": {"a": 9.209, "b": 5.428, "c": 7.545, "beta": 115.13}, "sites": [["Cs", "4i", 0.2207, 0, 0.6478], ["Fe", "2a", 0, 0, 0], ["C", "4i", 0.3812, 0, 0.169], ["O", "4i", 0.2453, 0, 0.1838], ["O", "8j", 0.0498, 0.2936, 0.8303]], "relaxed_in": "r²SCAN+U (U = 2.5 eV on Fe)", "starting_structure": "a calculated one from the Open Quantum Materials Database"}, "values": {"electron_mass_mₑ": 7.5, "electron_masses_by_direction_mₑ": {"along b": 2.5, "along a": "over 50", "normal to the ab plane": "over 50"}, "electron_density_of_states_mass_mₑ": 11, "effective_density_of_conduction_states_at_300_K_per_cm3": 8.9e+20, "distance_to_the_next_conduction_band_of_its_spin_eV": 0.04, "hole_mass_mₑ": 7.7, "hole_masses_by_direction_mₑ": {"along b": 2.6, "along a": "over 50", "normal to the ab plane": "over 50"}, "hole_density_of_states_mass_mₑ": 11, "effective_density_of_valence_states_at_300_K_per_cm3": 9.6e+20, "distance_to_the_next_valence_band_of_its_spin_eV": 0.97}, "ground_state": {"method": "r²SCAN+U", "program": "dft", "energy_above_hull_meV_per_atom": 47, "magnetic_order": "antiferromagnetic"}, "notes_on_the_results": {"notes": ["Electrons: 2.54 mₑ along b, 140 along a and 2800 normal to the ab plane, with a harmonic mean of 7.48. Their density-of-states mass, with all bands and valleys, is 10.8 mₑ. At the edge's own wavevector, the next band of its spin lies 0.14 eV higher. Among the states within 0.1 eV of the edge, that vertical distance falls to about 0.04 eV.", "Holes: 2.59 mₑ along b, 160 along a and 21000 normal to the ab plane, with a harmonic mean of 7.66. Their density-of-states mass, with all bands and valleys, is 11.3 mₑ. At the edge's own wavevector, the next band of its spin lies 1.20 eV lower. Among the states within 0.1 eV of the edge, that vertical distance falls to about 0.97 eV.", "The magnetic cell is twice as large as the crystal's primitive cell. That folds the bands, so the next band can be the same one, brought from another wavevector.", "The remaining notes are on the crystal's structure and ground state.", "The crystal's relaxation began in space group R-3m with 11 atoms in the primitive cell, and didn't keep that symmetry."], "on_the_method": {"known_error": "We have no test on magnets or on bands as narrow as its electrons' and holes', whose masses depend strongly on the functional and the U, and whose real carriers often hop as small polarons."}}, "run_times": {"this_property": ["r²SCAN+U single point with band energies, 5 runs (22 atoms, 120 k-points, spin-polarised): from 44 s (bands at 1 k-point) to 2.2 min (bands at 320 k-points) on 16 vCPUs (Intel Xeon), summing to 8.2 min.", "BoltzTraP2, band interpolation and Boltzmann transport (22 atoms, 6 bands, 338 irreducible k-points): 4 s on 4 vCPUs (Intel Xeon).", "Together these used 2.2 vCPU-hours."]}}